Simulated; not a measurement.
{"formula": "Fe2NiB", "space_group": "I-4", "property": "relaxed structure and formation energy", "method": {"name": "r²SCAN", "program": "dft", "known_error": "On magnetic metals in our tests, it missed measured formation enthalpies by 0.08 eV per atom and volumes by 2% on average. Its competing phases and elements may have used one too. Put on one zero, their energies agreed within 0.13 meV per atom in nine of ten, but about one magnetic run in fifty ended in another state."}, "notes": ["A learned potential took the relaxation's first steps, and DFT finished it. No distortion of lower symmetry was looked for, except any that an order of spins or orbitals brings, so the crystal may be unstable against one.", "The hull is built from a list of measured and predicted phases of these elements, in the same method. Most of those were relaxed by a learned potential and then loosely by DFT, which in a few left the potential's cell as it was.", "In our tests the cohesive energies of 22 transition metals missed by 0.4 eV per atom on average, and a compound carries its elements' errors in proportion.", "The states at the Fermi level are averaged over about 0.1 eV.", "A label such as Fe1 counts that element's sites, in the structure's order.", "r²SCAN puts the magnetic metals Cr, Fe and Co too low in energy beside many of their compounds, so one that has been made can seem unstable, most of all where that element is among its competing phases. In our tests, the formation energies of CoSb, Co₂P, Zr₂Co, HfCo₂, FeGe, FeSi and Cr₃Si lay about 0.1 to 0.2 eV per atom above measured ones, but those of Pt's alloys with Cr or Fe (CrPt₃, FePt, FePt₃ and Fe₃Pt) lay about as far below.", "r²SCAN can give a metal moments that are too large, or that the real one lacks, and can choose the wrong order."], "values": {"formation_energy_eV_per_atom": -0.16, "energy_above_hull_meV_per_atom": 61, "cohesive_energy_eV_per_atom": 5.2, "band_gap_eV": 0.0, "states_at_fermi_level_per_eV_per_atom": 0.6, "unenhanced_sommerfeld_coefficient_mJ_per_K2_per_mol_of_atoms": 1.4, "density_g_per_cm3": 7.79, "volume_Å3_per_atom": 9.65, "magnetic_order": "ferromagnetic", "kind_of_order_is_decided_in_this_method": true, "net_moment_μB_per_formula_unit": 5.53, "dimensions_of_bonding": 3, "is_polar": false, "nearest_neighbours_Å": {"Ni–B": 2.11, "Fe–B": 2.15}, "neighbours": {"Fe1": "4 B (1 at 2.15, 1 at 2.20 and 2 at 2.22 Å), 3 Ni (1 at 2.37, 1 at 2.44 and 1 at 2.48 Å) and 7 Fe at 2.39 to 2.82 Å", "Fe2": "2 B at 2.15 and 2.19 Å, 7 Fe at 2.40 to 2.77 Å and 5 Ni at 2.42 to 2.71 Å", "Ni": "3 B (1 at 2.11, 1 at 2.20 and 1 at 2.23 Å), 8 Fe at 2.37 to 2.71 Å and 2 Ni at 2.58 Å", "B": "3 Ni (1 at 2.11, 1 at 2.20 and 1 at 2.23 Å) and 6 Fe at 2.15 to 2.22 Å"}, "lowest_mixture_of_other_formulas": [{"formula": "Fe2B", "space_group": "I4/mcm", "share_of_atoms": 0.654, "formation_energy_eV_per_atom": -0.243, "structure_is_from": "the Materials Project"}, {"formula": "FeNi3", "space_group": "Pm-3m", "share_of_atoms": 0.192, "formation_energy_eV_per_atom": -0.13, "structure_is_from": "the Materials Project"}, {"formula": "Fe3Ni20B6", "space_group": "Fm-3m", "share_of_atoms": 0.154, "formation_energy_eV_per_atom": -0.235, "structure_is_from": "the Materials Project"}], "energy_above_that_mixture_meV_per_atom": 61}, "structure": {"cell": {"a": 8.542, "c": 4.234}, "sites": [["Fe", "8g", 0.0393, 0.1345, 0.2333], ["Fe", "8g", 0.0796, 0.6157, -0.0033], ["Ni", "8g", 0.1687, 0.7198, 0.4965], ["B", "8g", 0.0524, 0.2065, 0.7363]], "relaxed_in": "r²SCAN", "before_relaxation": {"source": "a calculated one from the Materials Project", "space_group": "I-4", "cell": {"a": 8.511, "c": 4.2}, "sites": [["Fe", "8g", 0.0253, 0.1388, 0.2403], ["Fe", "8g", 0.0836, 0.6068, 0.0034], ["Ni", "8g", 0.1783, 0.7158, 0.5124], ["B", "8g", 0.0367, 0.207, 0.7387]]}}, "notes_on_the_results": {"notes": ["The formation energy is relative to ferromagnetic bcc Fe, ferromagnetic fcc Ni and α-rhombohedral B.", "Another structure of this formula, one from the Materials Project in space group Pnma, lies 11 meV per atom above the crystal.", "The relaxed crystal is itself among the listed phases, one from the Materials Project, and the Materials Project or the COD lists a sample in its space group."]}, "run_times": {"relaxation_and_ground_state": ["r²SCAN single point, 2 runs (16 atoms): 13 s (320 k-points, light settings) and 17 s (81 k-points, spin-polarised) on 4 vCPUs (AMD EPYC).", "r²SCAN single point, 13 runs (spin-polarised): from 12 s (16 atoms, 320 k-points, light settings) to 77 s (32 atoms, 256 k-points) on 16 vCPUs (AMD EPYC), summing to 6.6 min.", "r²SCAN relaxation, 3 runs (spin-polarised): from 37 s (16 atoms, 320 k-points, 8 steps) to 2.6 min (16 atoms, 320 k-points, 10 steps) on 16 vCPUs (AMD EPYC), summing to 4.1 min.", "r²SCAN single point (16 atoms, 320 k-points, spin-polarised, light settings): 45 s on 16 vCPUs (AMD EPYC).", "r²SCAN single point with band energies (16 atoms, 648 k-points, bands at 180 k-points, spin-polarised): 71 s on 16 vCPUs (AMD EPYC).", "Together these used 3.4 vCPU-hours."]}}